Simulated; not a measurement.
{"reaction": "[Ru(H₂O)₆]³⁺ + NCS⁻ ⇌ [Ru(NCS)(H₂O)₅]²⁺ + H₂O", "what": "Binding of NCS⁻, to give Ru(III) with 1 × thiocyanate, at a net charge of +2", "ligand": {"name": "thiocyanate", "as_a_neutral_molecule": "HNCS", "SMILES_without_its_movable_protons,_and_with_its_donors_numbered": "[S-:1]C#[N:2]"}, "about": "An equilibrium in water at 25 °C and infinite dilution, of the sort that decides what wet etches, cleans and polishes dissolve and keep in solution. A complex here has one central atom, and is given in its lowest form found, with whatever number of bound waters that has. Ions and ligands are crossed to fill series, so many of these species would really precipitate, polymerise or react further, or form too slowly to be seen, and none of that is considered.", "series": ["Binding of NCS⁻, to give M(III) with 1 × thiocyanate, at a net charge of +2", "Binding of L, with a charge of −1, to give Ru(III) with 1 × L, at a net charge of +2", "Binding of NCS⁻, to give Ru(III) with n × thiocyanate, at a net charge of +3 − n"], "method": {"solvent": "There are two models of the water, both inside a continuum. The fuller one gives each solute 12 explicit outer waters, beyond any that are bound to its centre. The other has no outer waters. The continuum has no hydrogen bonds, and hydrates small or highly charged ions too weakly, so without outer waters a reaction that neutralises charge is often too favourable by many powers of ten.", "structures": "The learned potential OrbMol-v2, with a cheap continuum and corrections from DFT, searched the number of bound waters, the donors, the protons' places, the shape and the conformation. The lowest forms were then relaxed in B3LYP-D4 by PySCF, in C-PCM water with SMD's radii, with def2-SVP on H to F, def2-TZVP on heavier atoms (less the main groups' f functions), and diffuse functions on N, chalcogens and halogens. They were ranked by their free energy in ωB97M-V, the main method, less 8 kJ/mol for each bound water, which is our estimate of its gain from outer waters. The lowest was given outer waters, as were any close second and any likely form with one or two more bound waters, which may last only among outer ones. The lowest of those was then taken, by that method and the potential's vibrations, or by DFT's own where those were in doubt. It's used in every method. The model with no outer waters uses the form from which that cluster was begun, which needn't be its own lowest. Except under its clusters, a species is described below as it is with no outer waters.", "outer_waters": "The learned potential searched about 250 arrangements of the outer waters on that form, and B3LYP-D4 relaxed the whole of the likeliest cluster in which the solute keeps its protons and ligands. Its vibrations are from one-sided differences of DFT's forces, less the potential's estimate of their anharmonic error. A solute X has the chemical potential of X(H₂O)₁₂, less that of (H₂O)₁₂ at a twelfth of the liquid's concentration. One minimum so stands for the liquid's many arrangements. Bound waters may come off as it relaxes, which leaves more than 12 outer ones, and those further ones are subtracted at water's own chemical potential. The solute's conformation isn't searched again among the waters, so it may keep an inner hydrogen bond that they would really open. A free ligand, or an ion with only water's ligands, usually has the mean of two or three independent searches. Any CCSD(T) value with outer waters is ωB97M-V's, plus what CCSD(T) changes in the reaction without them, in which each proton is for this counted as H₃O⁺ less H₂O. There is none if a species has another form among the waters.", "free_energies": "All methods share the terms for nuclear motion: a rigid rotor with B3LYP-D4's unscaled harmonic vibrations, from differences of its forces, with Grimme's free-rotor entropy for modes under about 100 cm⁻¹. Small imaginary wavenumbers, which waters' nearly free turns often give, count as real. The terms include the spin's multiplicity and the symmetry number, which for a complex and its clusters is that of its donors on the nearest ideal polyhedron, halved if it's chiral and its ligand isn't. A linear complex has the whole molecule's, if that is larger. Other forms, conformers and orbital degeneracy aren't counted. Solutes are at 1 mol/L, and water is the pure liquid.", "energies": "Final energies are single points by PySCF, in the def2-TZVPD basis with density fitting, in SMD's continuum of water at 25 °C, with SMD18's radii for Br and I and at least 2 Å for each metal. Elements past Kr have def2's scalar-relativistic core potentials, and there is no other relativity, no spin–orbit coupling and no counterpoise correction. The second continuum is C-PCM, with 1.2 times the van der Waals radii (1.32 Å for H, and at least 2.4 Å for metals) and no surface tensions. The values in a vacuum are on the same structures. There most ions with two or more negative charges don't bind their last electrons, which only the basis holds in. Open shells are unrestricted. Several fillings of the centre's open shell were tried where its levels lie close.", "water": "With outer waters, a water molecule's chemical potential is the step from (H₂O)₁₂ to (H₂O)₁₃, by the means of about 16 searches of each. Without them, it's that of one molecule in the continuum, at 55.34 mol/L.", "properties": "Charges, spins and Wiberg's bond orders are of ωB97M-V's orbitals in SMD, in intrinsic atomic orbitals that are built on the free atoms' Hartree–Fock orbitals. The frontier levels are that calculation's too, where the lowest empty one is often a diffuse state, and the dipole is about the centre of mass.", "tests": "Of 464 species that were searched again with twice the starts, 13 came out over 14 kJ/mol lower with outer waters, which is 2.5 powers of ten in a constant, and 13 as much higher. The largest fall was 25 kJ/mol. Of 925 searches of outer waters on ions that had several, 1 ended over 25 kJ/mol above their middle one, or the lower of two. Such a stray is left out, but wouldn't be noticed in a complex with a ligand, which nearly always has only one. In 189 reactions with no outer waters, ωB97M-V/def2-QZVPPD was 2.9 kJ/mol from the main method on average (4.2% of their free energies' mean size). In 189 reactions with no outer waters, ωB97M-V by Psi4 was 0.9 kJ/mol from the main method on average (1.3% of their free energies' mean size).", "runs": "The runs below include those on rival forms, whose warnings needn't apply to the forms that are used."}, "doubts": ["Some of these results are doubtful; see the notes after them."], "results": [{"model": "with 12 outer waters", "equation": "[Ru(H₂O)₆]³⁺ + NCS⁻ ⇌ [Ru(NCS)(H₂O)₅]²⁺ + H₂O", "known_error": "Against 553 binding constants that were measured, or follow from measured constants, ωB97M-V's values with 12 outer waters were 2.5 powers of ten off on average (50% of their mean size), with a mean error of +1.8. The other methods' average misses were: PBE0-D3(BJ) 3.3, r²SCAN-D4 2.9, CCSD(T) 2.5 (on 131). Between like-charged cases that differ only in the ion or the ligand, the 2741 changes were off by 67% of their measured mean size, and 92% of the 1754 of a power of ten or more had the right sign. Within one oxidation state, the 2708 changes were off by 67% of their measured mean size, and 92% of the 1736 of a power of ten or more had the right sign. The check of ωB97M-V, whose marks were 2 powers of ten, 50% and 85%, was missed. For the 270 with a ligand that we class, like this one, as binding by one donor, the mean error was +0.3, with a standard deviation of 1.9. For the 51 with this case's charges, the mean error was +0.3, with a standard deviation of 2.1. For the 5 with this ligand, the mean error was +1.3, with a standard deviation of 2.1. Too few have this ion to give an error for those.", "scatter": "Independent searches of one solute's outer waters scatter by about 6 kJ/mol, which here is a standard deviation of about 1.3 in the value.", "log₁₀ K of binding": {"ωB97M-V": 4.8, "PBE0-D3(BJ)": 6.2, "r²SCAN-D4": 7.0}, "agreement": "The 3 methods agree in sign, and span 2.2, or 46% of ωB97M-V's value. They share the structures and the model of the water, whose errors aren't in that spread."}, {"model": "with no outer waters", "equation": "[Ru(H₂O)₆]³⁺ + NCS⁻ ⇌ [Ru(NCS)(H₂O)₅]²⁺ + H₂O", "known_error": "Against 553 binding constants that were measured, or follow from measured constants, ωB97M-V's values with no outer waters were 9.3 powers of ten off on average (185% of their mean size), with a mean error of +9.3. The other methods' average misses were: PBE0-D3(BJ) 10.0, r²SCAN-D4 10.1, LC-ωPBE-D3(BJ) 10.4, CCSD(T) 9.1 (on 188). Between like-charged cases that differ only in the ion or the ligand, the 2741 changes were off by 121% of their measured mean size, and 93% of the 1754 of a power of ten or more had the right sign. Within one oxidation state, the 2708 changes were off by 120% of their measured mean size, and 93% of the 1736 of a power of ten or more had the right sign. The check of ωB97M-V, whose marks were 2 powers of ten, 50% and 85%, was missed. For the 270 with a ligand that we class, like this one, as binding by one donor, the mean error was +6.9, with a standard deviation of 5.1. For the 51 with this case's charges, the mean error was +10.5, with a standard deviation of 5.4. For the 5 with this ligand, the mean error was +5.2, with a standard deviation of 1.6. Too few have this ion to give an error for those.", "log₁₀ K of binding": {"ωB97M-V": 13.0, "PBE0-D3(BJ)": 16.6, "r²SCAN-D4": 18.0, "LC-ωPBE-D3(BJ)": 13.9}, "agreement": "The 4 methods agree in sign, and span 5.0, or 38% of ωB97M-V's value. They share the structures and the model of the water, whose errors aren't in that spread.", "in_another_continuum": {"ωB97M-V in C-PCM": 17.5}}], "free_energy's_parts_kJ_per_mol": {"ωB97M-V energy in SMD": -72.0, "B3LYP-D4 nuclear motion, with spin and symmetry": -2.3, "total with no outer waters": -74.3, "ωB97M-V change to the model with outer waters": 46.7, "total with 12 outer waters": -27.5}, "species": [{"species": "[Ru(H₂O)₆]³⁺", "spin": "doublet", "spins_tried": ["doublet"], "ωB97M-V_⟨S²⟩": 0.752, "coordination_number": 6, "shape": "octahedral", "bonds_to_the_centre": [{"donor": "H₂O", "B3LYP-D4_lengths_Å": [2.025, 2.026, 2.033, 2.034, 2.084, 2.084], "ωB97M-V_bond_orders": [0.41, 0.41, 0.41, 0.41, 0.35, 0.35]}], "ωB97M-V_charges_e": {"Ru": 1.47, "H₂O, on average": 0.26}, "ωB97M-V_spin_on_the_centre": 0.92, "most_positive_proton": {"on": "O", "ωB97M-V_charge_e": 0.459, "B3LYP-D4_bond_length_Å": 0.975}, "ωB97M-V_levels_eV": {"highest filled": -10.667, "lowest empty": -1.834}, "ωB97M-V_dipole_D": 0.03, "ωB97M-V_SMD_solvation_energy_kJ_per_mol": -1990.6, "B3LYP-D4_zero_point_energy_kJ_per_mol": 409.2, "symmetry_number": 24, "searched": {"relaxations by the learned potential": 396, "constitutions ranked by DFT": 6, "forms that DFT began to relax": 10}, "its_clusters_with_outer_waters": [{"hydrogen_bonds_given_to_the_outer_waters": 12, "hydrogen_bonds_taken_from_them": 2, "ωB97M-V_charge_on_them_e": 0.99, "B3LYP-D4_bonds_to_the_centre_Å": {"H₂O": [2.018, 2.02, 2.039, 2.05, 2.105, 2.11]}, "ωB97M-V_chemical_potential_less_that_with_no_outer_waters_kJ_per_mol": -108.7}, {"hydrogen_bonds_given_to_the_outer_waters": 12, "hydrogen_bonds_taken_from_them": 2, "ωB97M-V_charge_on_them_e": 0.98, "B3LYP-D4_bonds_to_the_centre_Å": {"H₂O": [2.026, 2.027, 2.041, 2.057, 2.096, 2.103]}, "ωB97M-V_chemical_potential_less_that_with_no_outer_waters_kJ_per_mol": -104.3}, {"hydrogen_bonds_given_to_the_outer_waters": 12, "hydrogen_bonds_taken_from_them": 2, "ωB97M-V_charge_on_them_e": 1.02, "B3LYP-D4_bonds_to_the_centre_Å": {"H₂O": [2.021, 2.027, 2.031, 2.058, 2.094, 2.121]}, "ωB97M-V_chemical_potential_less_that_with_no_outer_waters_kJ_per_mol": -104.6}]}, {"species": "NCS⁻", "spin": "singlet", "ωB97M-V_most_negative_donor's_charge_e": -0.61, "ωB97M-V_levels_eV": {"highest filled": -8.146, "lowest empty": 1.09}, "ωB97M-V_dipole_D": 2.58, "ωB97M-V_SMD_solvation_energy_kJ_per_mol": -224.2, "B3LYP-D4_zero_point_energy_kJ_per_mol": 22.8, "symmetry_number": 1, "searched": {"relaxations by the learned potential": 88, "constitutions ranked by DFT": 1, "forms that DFT began to relax": 1}, "its_clusters_with_outer_waters": [{"hydrogen_bonds_given_to_the_outer_waters": 0, "hydrogen_bonds_taken_from_them": 6, "ωB97M-V_charge_on_them_e": -0.23, "ωB97M-V_chemical_potential_less_that_with_no_outer_waters_kJ_per_mol": -6.0}, {"hydrogen_bonds_given_to_the_outer_waters": 0, "hydrogen_bonds_taken_from_them": 4, "ωB97M-V_charge_on_them_e": -0.2, "ωB97M-V_chemical_potential_less_that_with_no_outer_waters_kJ_per_mol": -6.0}, {"hydrogen_bonds_given_to_the_outer_waters": 0, "hydrogen_bonds_taken_from_them": 4, "ωB97M-V_charge_on_them_e": -0.2, "ωB97M-V_chemical_potential_less_that_with_no_outer_waters_kJ_per_mol": -1.1}]}, {"species": "[Ru(NCS)(H₂O)₅]²⁺", "spin": "doublet", "spins_tried": ["doublet"], "ωB97M-V_⟨S²⟩": 0.757, "coordination_number": 6, "shape": "octahedral", "opposite_each_other": ["H₂O and H₂O", "H₂O and H₂O", "H₂O and N of NCS"], "bonds_to_the_centre": [{"donor": "N of NCS", "B3LYP-D4_lengths_Å": [1.925], "ωB97M-V_bond_orders": [0.65]}, {"donor": "H₂O", "B3LYP-D4_lengths_Å": [2.052, 2.054, 2.084, 2.096, 2.097], "ωB97M-V_bond_orders": [0.39, 0.39, 0.31, 0.34, 0.34]}], "ωB97M-V_charges_e": {"Ru": 1.39, "NCS": -0.56, "H₂O, on average": 0.23}, "ωB97M-V_spin_on_the_centre": 0.85, "most_positive_proton": {"on": "O", "ωB97M-V_charge_e": 0.455, "B3LYP-D4_bond_length_Å": 0.974}, "ωB97M-V_levels_eV": {"highest filled": -8.832, "lowest empty": -2.023}, "ωB97M-V_dipole_D": 21.57, "B3LYP-D4_zero_point_energy_kJ_per_mol": 366.1, "symmetry_number": 4, "searched": {"relaxations by the learned potential": 704, "constitutions ranked by DFT": 28, "forms that DFT began to relax": 14}, "B3LYP-D4_harmonic_wavenumbers_cm⁻¹": "48i 41 42 83 142 149 169 174 182 193 193 202 214 223 252 258 319 394 428 432 432 437 457 482 498 531 544 613 646 740 768 793 832 850 919 1585 1591 1595 1601 1620 2123 3696 3700 3708 3711 3712 3772 3776 3777 3778 3786", "B3LYP-D4_atoms_Å": "Ru 0.000 0.000 0.000; S 1.043 2.398 -3.924; C 0.680 1.580 -2.593; N 0.412 0.975 -1.609; O -1.886 -0.434 -0.687; O 0.770 -1.760 -0.839; O -0.470 -1.062 1.730; O 1.867 0.380 0.763; O -0.698 1.729 0.959; H -2.053 -1.371 -0.898; H -2.627 -0.129 -0.133; H 0.899 -1.714 -1.803; H 0.217 -2.548 -0.686; H 0.033 -1.877 1.904; H -0.496 -0.561 2.565; H 2.453 -0.392 0.859; H 1.896 0.871 1.605; H -1.668 1.779 1.026; H -0.426 2.558 0.526", "its_clusters_with_outer_waters": [{"hydrogen_bonds_given_to_the_outer_waters": 10, "hydrogen_bonds_taken_from_them": 1, "ωB97M-V_charge_on_them_e": 0.8, "B3LYP-D4_bonds_to_the_centre_Å": {"N of NCS": [1.951], "H₂O": [2.053, 2.082, 2.083, 2.084, 2.085]}, "ωB97M-V_chemical_potential_less_that_with_no_outer_waters_kJ_per_mol": -72.6}], "the_first_cluster's_B3LYP-D4_atoms_Å": "Ru 0.000 0.000 0.000; S 1.131 2.821 -3.647; C 0.742 1.844 -2.424; N 0.457 1.129 -1.524; O -2.032 0.222 -0.396; O 0.023 -1.707 -1.196; O -0.520 -1.211 1.574; O 2.029 -0.266 0.392; O -0.050 1.660 1.258; H -2.449 -0.670 -0.529; H -2.503 0.697 0.337; H -0.858 -2.161 -1.146; H 0.734 -2.340 -0.902; H 0.166 -1.843 1.930; H -1.011 -0.814 2.344; H 2.294 -1.184 0.123; H 2.270 -0.206 1.361; H -0.975 1.979 1.395; H 0.532 2.440 0.960; O 4.008 -4.554 -1.278; H 4.819 -4.644 -0.753; H 3.695 -5.465 -1.399; O -1.764 -0.028 3.636; H -0.967 0.418 4.013; H -2.158 -0.553 4.349; O -2.711 1.679 1.735; H -3.432 2.300 1.917; H -2.592 1.121 2.539; O 1.443 -2.760 2.504; H 1.992 -2.015 2.847; H 1.284 -3.356 3.252; O -3.940 -2.833 -3.249; H -4.905 -2.780 -3.157; H -3.780 -3.715 -3.622; O 1.533 3.589 5.007; H 0.885 4.310 5.068; H 1.962 3.561 5.877; O -2.580 -2.342 -0.956; H -3.105 -2.563 -1.769; H -2.882 -2.947 -0.262; O 1.513 3.609 0.618; H 2.030 3.397 -0.175; H 2.168 3.638 1.365; O 2.146 -2.896 -0.158; H 2.820 -3.518 -0.525; H 1.986 -3.135 0.781; O 3.184 3.605 2.756; H 2.640 3.662 3.575; H 3.774 4.373 2.790; O 2.632 -0.358 2.994; H 3.518 -0.100 3.288; H 1.988 0.234 3.466; O 0.644 1.198 3.913; H 0.901 2.032 4.365; H 0.448 1.452 2.983"}], "notes_on_the_results": {"doubts": ["[Ru(NCS)(H₂O)₅]²⁺: There is no value by ωB97M-V in a vacuum, since its electronic state isn't the one in water."]}, "run_times": ["a search by a learned potential (OrbMol-v2, with a cheap continuum), with single points by B3LYP-D4 in C-PCM water in PySCF, 6 runs (3 to 19 atoms): 18 to 509 s each on 8 vCPUs (AMD EPYC).", "relaxation of the likeliest forms by B3LYP-D4 in C-PCM water, in PySCF, 5 runs (19 atoms): 427 to 2,279 s each on 8 vCPUs (AMD EPYC).", "a search by a learned potential (OrbMol-v2, with a cheap continuum), with single points and forces by B3LYP-D4 in C-PCM water in PySCF, 3 runs (19 atoms): 160 to 468 s each on 8 vCPUs (AMD EPYC, Intel Xeon).", "relaxation of the likeliest forms by B3LYP-D4 in C-PCM water, in PySCF, 2 runs (3 atoms): 17 to 25 s each on 4 vCPUs (AMD EPYC).", "vibrations by B3LYP-D4 in C-PCM water, in PySCF, 2 runs (3 atoms): 5 to 11 s each on 4 vCPUs (AMD EPYC).", "def2-TZVPD single points in PySCF, in four functionals in SMD water, and in ωB97M-V also in C-PCM and a vacuum, 10 runs (3 to 19 atoms): 11 to 943 s each on 4 vCPUs (AMD EPYC, Intel Xeon).", "vibrations by B3LYP-D4 in C-PCM water, in PySCF, 3 runs (19 atoms): 388 to 577 s each on 16 vCPUs (AMD EPYC, Intel Xeon).", "a search of outer waters by a learned potential (OrbMol-v2, with a cheap continuum), 7 runs (39 to 55 atoms): 402 to 1,204 s each on 32 vCPUs (AMD EPYC, Intel Xeon).", "relaxation with outer waters by B3LYP-D4 in C-PCM water, in PySCF, 7 runs (39 to 55 atoms): 302 to 2,907 s each on 16 vCPUs (AMD EPYC, Intel Xeon).", "vibrations with outer waters by B3LYP-D4 in C-PCM water, in PySCF, 16 runs (39 to 55 atoms): 837 to 2,126 s each on 32 vCPUs (AMD EPYC, Intel Xeon).", "def2-TZVPD single points in PySCF, in three functionals in SMD water, 3 runs (55 atoms): 1,145 to 2,246 s each on 16 vCPUs (AMD EPYC).", "def2-TZVPD single points in PySCF, in three functionals in SMD water, 3 runs (39 atoms): 801 to 912 s each on 8 vCPUs (AMD EPYC).", "def2-TZVPD single points in PySCF, in three functionals in SMD water (55 atoms): 1,284 s on 32 vCPUs (AMD EPYC)."]}